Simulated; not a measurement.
{"formula": "Co(O2)F2", "space_group": "P2/c", "property": "refractive index and optical absorption", "method": {"name": "r²SCAN+U+rVV10 by independent particles, moved to HSE06's gap, without excitons, local fields, phonons or spin–orbit coupling", "program": "dft", "known_error": "We have no test on magnets, and in our tests on 54 other crystals with direct gaps over 1.2 eV, it missed the refractive index measured below the gap by 3% on average."}, "notes": ["Those differ slightly, which adds to the error of any difference between the runs, and can by itself fail a check.", "In a magnet one shift for all transitions is crude, and those within an ion's own shell, which colour many such crystals, are missing. Local fields would lower the index and the absorption most for light polarised perpendicular to its layers. In our tests on four layered semiconductors, that index less the one within the layers was 0.2 to 0.6 too high, so a large birefringence may be half the real one, and a small one many times too small or of the wrong sign.", "The onsets share the error of HSE06's gap. In our tests on 44 magnetic insulators of 3d metals, HSE06 missed the measured gap, mostly an edge of absorption, by 0.7 eV on average, and was usually too wide.", "The remaining notes are on the crystal's structure and ground state.", "In our tests on oxides, the gap in r²SCAN with a U missed measured ones by 0.5 eV on average, and was about as often too wide as too narrow.", "r²SCAN+U+rVV10 can choose the wrong magnetic order, or give one to a crystal that really has none."], "caution": "The crystal's structure or ground state is in some doubt; see the notes after the results.", "structure": {"cell": {"a": 7.969, "b": 3.131, "c": 5.445, "beta": 90.74}, "sites": [["Co", "2e", 0, 0.2495, 0.25], ["O", "4g", 0.4243, 0.1904, 0.2483], ["F", "4g", 0.1196, 0.2508, 0.9192]], "relaxed_in": "r²SCAN+U+rVV10 (U = 2.3 eV on Co)", "starting_structure": "a calculated one from the Alexandria database"}, "values": {"refractive_index_at_long_wavelengths": 1.48, "electronic_permittivity": 2.2, "refractive_index_at_589_nm": 1.5, "refractive_index_at_589_nm_by_polarisation": {"along b": 1.47, "along c": 1.47, "along a": 1.55}, "birefringence_at_long_wavelengths": 0.089, "birefringence_at_589_nm": 0.087, "abbe_number": 42, "onset_of_direct_absorption_at_1_per_μm_eV": 4.43, "onset_above_band_gap_eV": 0.05, "onset_of_direct_absorption_at_10_per_μm_eV": 4.47, "direct_absorption_at_589_nm_per_μm": 0, "efficiency_of_an_ideal_solar_cell_0.5_μm_thick_by_direct_absorption_percent": 0.0}, "ground_state": {"method": "r²SCAN+U+rVV10", "program": "dft", "energy_above_hull_meV_per_atom": 8, "magnetic_order": "ferrimagnetic", "kind_of_order_is_decided_in_this_method": false}, "notes_on_the_results": {"notes": ["Every transition is moved up by 1.47 eV, which makes the least direct gap 4.43 eV, as in HSE06. The band gap in HSE06 is 4.38 eV, and without phonons nothing is absorbed between the two.", "The transition across r²SCAN+U+rVV10's least direct gap is weak: its Kane energy 2|p|²/m is 0.19 eV, as a mean over polarisations. That is summed over the 2 transitions within about 0.03 eV of the lowest. No transition at that point up to 3.0 eV higher has a mean Kane energy of 1 eV. But absorption is strong just above that gap, so the transition across the least direct gap doesn't describe the edge.", "Some polarisation reaches 1 per μm at 4.43 eV, and at 5.50 eV all of them do, a spread of 1.07 eV. The first polarisation lies along c and the last at 5° from c, 4° apart. In between, the strongest absorption falls back to 0.79 per μm, at 5.34 eV.", "Up to 11 eV, the mean ε₂, smoothed by 0.1 eV, has peaks of 0.99 at 4.8 eV, 7.9 at 9.2 eV and 1.9 at 10.3 eV.", "The mean indices, the absorption, its onsets and the efficiency are from n and k averaged over the three principal polarisations, whose permittivities are the eigenvalues of the complex tensor. The electronic permittivity is the mean of those eigenvalues in the static limit, and so needn't be the mean index squared.", "The remaining notes are on the crystal's structure and ground state.", "The crystal's relaxation began in space group C2/m with 5 atoms in the primitive cell, and didn't keep that symmetry.", "The crystal holds O₂ or O₃ units that are hardly reduced. They gain from oxygen's fitted energy without having reacted, so it looks more stable than it is.", "The magnetic order is undecided, since the orders that were compared may have ended in different structures or states."]}, "run_times": {"this_property": ["HSE06 single point with band energies (20 atoms, 36 k-points, bands at 8 k-points, spin-polarised): 1.9 min on 16 vCPUs (Intel Xeon).", "PBEsol+U single point (20 atoms, 12 k-points, spin-polarised): 9 s on 4 vCPUs (Intel Xeon).", "PBEsol+U single point (20 atoms, 12 k-points, spin-polarised): 11 s on 16 vCPUs (Intel Xeon).", "PBEsol+U search for the lowest filling of the orbitals (20 atoms, 12 k-points, spin-polarised, light settings): 62 s on 4 vCPUs (Intel Xeon).", "HSE06 single point with band energies (20 atoms, 36 k-points, bands at 8 k-points, spin-polarised): 15 min on 16 vCPUs (Intel Xeon).", "r²SCAN+U+rVV10 single point with independent-particle optics, 2 runs (20 atoms, 144 k-points, spin-polarised): 1.7 min (1 k-point for the optics, 52 empty bands) and 17 min (79 empty bands, k·p interpolation between the k-points) on 16 vCPUs (Intel Xeon).", "Together these used 9.8 vCPU-hours."]}}